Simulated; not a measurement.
{"formula": "K2NaSnAs2", "space_group": "Ibam", "property": "Mössbauer parameters", "of": {"nucleus": "119Sn"}, "method": {"name": "r²SCAN+rVV10", "program": "dft", "known_error": "In our tests its isomer shifts missed 27 measured ones by 0.12 mm/s on average, and its splittings were typically a quarter off, and too large for tin(II)."}, "notes": ["The parameters are for atoms at rest. Velocities are for the γ ray of 23.87 keV. The splitting has the sign of eQVzz, for the excited level's tabulated quadrupole moment Q of −132 mb (Stone, IAEA, INDC(NDS)-0833, 2021).", "The isomer shift is against CaSnO₃ or SnO₂, from the density at the nucleus by a straight line that is fitted to the measured shifts of 27 sites. How well it ranks similar crystals hasn't been tested.", "Spin–orbit coupling is left out, which can move the gradients at and beside Sn. In our tests it moved some heavy elements' by next to nothing, and Bi's in Bi₂Se₃ by over half."], "values": {"sites": {"Sn": {"isomer_shift_mm_per_s": 2.68, "quadrupole_splitting_mm_per_s": -0.12, "Vzz_1e21_V_per_m2": 1.44, "asymmetry": 0.47, "Vzz_axis": "along c"}}}, "structure": {"cell": {"a": 6.771, "b": 15.311, "c": 6.883}, "sites": [["K", "8j", 0.2389, 0.1759, 0], ["Na", "4a", 0, 0, 0.25], ["Sn", "4b", 0.5, 0, 0.25], ["As", "8j", 0.2282, 0.3962, 0]], "relaxed_in": "r²SCAN+rVV10", "starting_structure": "a calculated one from the Alexandria database"}, "ground_state": {"method": "r²SCAN+rVV10", "program": "dft", "energy_above_hull_meV_per_atom": 83, "magnetic_order": "none"}, "notes_on_the_results": {"notes": ["By Löwdin's projections, Sn's valence shell holds 1.62 s and 2.25 p electrons, of which the p orbital along the axis of Vzz holds 0.69 electrons, and the two across it 0.78 each on average. These counts move charge from anions to cations, so they compare only between sites with like neighbours, and to about 0.03 electron. In our tests an imbalance of under 0.2 electron followed the gradient poorly. In a few test crystals an s electron was worth about +3.6 mm/s of shift, and a p electron −0.4."]}, "run_times": {"this_property": ["r²SCAN+rVV10 single point with electric field gradients, 2 runs (12 atoms): 19 s (256 k-points) and 20 s (600 k-points) on 16 vCPUs (Intel Xeon).", "r²SCAN+rVV10 single point (12 atoms, 256 k-points): 32 s on 16 vCPUs (Intel Xeon).", "Together these used 19 vCPU-minutes."]}}